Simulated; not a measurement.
{"material": "amorphous In₁₇Sb₉S₇₄", "family": "infrared chalcogenide glasses", "design": {"base": "S", "second": "In", "second_percent": 17, "third": "Sb", "third_percent": 9, "fourth": null, "fourth_percent": 0}, "nominal_atomic_percent": {"In": 17.0, "S": 74.0, "Sb": 9.0}, "method": "One cell of this glass. A learned potential (a NEP) made a melt of about 100 atoms at 1400 K. The DFT code then cooled it on r²SCAN+rVV10's own forces, from 1200 to 300 K at 14 K/ps under 0.3 GPa, at Γ, with large-core PAW datasets, a cutoff of 300 eV, a smearing of 0.15 eV, steps of 7 fs and a loose convergence of the electrons. It then relaxed the atoms and the volume at 0 K, with its usual datasets. One cell's values scatter about the glass's. The load was chosen to bring six trial glasses near their measured densities when a learned potential cooled them. So fast a quench leaves more disorder than a real glass has, and the composition may really crystallise or unmix. The DFT code calculated the cells in r²SCAN+rVV10 at Γ, without spin. A cell counts as relaxed if no force is over 0.15 eV/Å. A learned potential proposes how the ions follow a strain or a field, and directions in which it slides are pinned. That can leave one cell's modulus a fifth too high. The moduli are Voigt's averages, an upper bound. Neighbours are counted within 0.4 Å of the sum of their covalent radii but not across four-membered rings, and their means are over the atoms. The mean bond length averages each kind of bond's median. The formation energy is from the elements' crystals, in the same build and at the same cutoff but on their own k-meshes, with no correction. The electrons' responses are plain r²SCAN's. ε∞ and the Born charges are by perturbation theory, on a shifted 2×2×2 mesh. The spectrum is the DFT code's, of independent electrons on a 2×2×2 mesh, with the empty bands raised by HSE06's shift. Tauc's line is fitted where α is 100,000 to 400,000 per cm. The index is at 1550 nm, from that spectrum alone. The index leaves out the defects' absorption, below the Tauc gap or under 0.25 eV in r²SCAN. From that cut up to the foot of the range of Tauc's fit, or to 0.2 eV above the cut if that is higher, ε₂ is capped by a curve of Tauc's form, (1 − cut/E)², which is scaled to meet the spectrum there, so that ε₂ falls to zero with no step. That shape is a choice. The cut, and the share of ε₂ that the cap keeps, are the whole glass's. A nearly gapless cell's index can be a fifth from the others'. In plain r²SCAN this cell's gap is 1.66 eV at Γ, but 1.54 eV on the spectrum's mesh, so a gap at Γ overstates its band gap.", "check_against_measurements": "None of these values has been checked against measurements.", "atoms_in_the_cell": {"In": 17, "S": 74, "Sb": 9}, "density_g_per_cm3": 3.362, "youngs_modulus_gpa": null, "mean_coordination": 2.82, "mean_bond_length_angstrom": 2.408, "formation_energy_ev_per_atom": -0.262, "static_dielectric_constant": 10.291, "refractive_index": 2.328, "tauc_gap_ev": 2.053, "bulk_modulus_gpa": null, "shear_modulus_gpa": null, "electronic_dielectric_constant": 5.876, "hse06_gap_between_levels_at_gamma_ev": 2.252, "failures": [], "structure_relaxed_by_dft": {"cubic_cell_side_angstrom": 13.886, "positions_angstrom": {"In": [[10.241, 0.491, 4.434], [10.299, 10.716, 4.625], [13.495, 9.638, 10.058], [10.777, 6.713, 8.229], [7.529, 0.385, 0.856], [12.776, 2.591, 3.442], [3.895, 7.785, 0.928], [3.916, 9.038, 10.711], [9.901, 3.617, 6.31], [11.171, 3.633, 10.556], [6.933, 4.333, 8.515], [6.101, 10.577, 0.014], [10.437, 7.146, 4.638], [0.037, 8.828, 13.496], [7.484, 7.159, 1.443], [10.978, 6.894, 11.843], [8.507, 10.076, 10.264]], "S": [[9.668, 4.602, 12.244], [1.43, 8.433, 11.358], [6.546, 13.001, 10.338], [4.015, 3.381, 0.544], [6.78, 4.478, 4.491], [6.284, 9.472, 9.226], [11.87, 9.378, 11.942], [1.426, 2.982, 5.467], [13.799, 12.057, 9.799], [1.953, 4.717, 11.414], [5.459, 13.029, 0.142], [9.333, 7.713, 10.022], [8.951, 8.029, 6.47], [11.615, 5.564, 6.085], [9.273, 5.825, 2.731], [6.58, 1.474, 2.868], [12.727, 4.96, 2.788], [9.959, 11.911, 9.459], [11.87, 1.577, 9.418], [0.073, 0.172, 6.832], [3.227, 5.537, 4.578], [9.439, 4.247, 8.71], [9.514, 10.008, 6.842], [5.964, 2.108, 8.603], [13.604, 10.455, 1.512], [12.57, 13.156, 12.824], [5.567, 2.327, 11.86], [8.247, 1.567, 5.915], [8.246, 11.103, 12.592], [5.38, 6.122, 1.879], [5.221, 8.516, 12.782], [5.908, 2.989, 13.785], [0.411, 8.346, 4.999], [1.306, 2.052, 3.614], [8.896, 7.664, 13.374], [2.704, 11.013, 0.277], [12.423, 5.741, 10.068], [4.008, 10.228, 1.764], [3.738, 5.437, 11.926], [4.936, 7.186, 6.878], [0.324, 12.361, 11.795], [3.51, 11.403, 10.228], [4.347, 6.384, 10.078], [11.748, 2.093, 5.699], [8.628, 12.45, 3.712], [13.026, 8.161, 8.031], [8.831, 13.788, 7.052], [3.194, 8.053, 7.541], [1.123, 11.909, 1.126], [3.087, 1.525, 0.419], [9.15, 12.52, 1.703], [2.534, 3.129, 10.055], [3.224, 0.441, 7.687], [0.908, 2.946, 8.934], [5.706, 13.324, 5.359], [1.354, 5.017, 5.242], [12.513, 6.763, 0.062], [10.977, 8.94, 3.105], [12.116, 12.478, 4.736], [12.555, 12.622, 6.796], [7.745, 5.197, 6.191], [12.372, 2.725, 12.992], [13.771, 1.49, 10.109], [8.414, 4.027, 3.352], [11.174, 1.166, 2.217], [5.126, 0.161, 3.521], [7.534, 9.63, 1.942], [13.353, 1.006, 13.605], [8.976, 1.346, 13.029], [6.376, 6.159, 10.14], [12.963, 9.229, 6.245], [1.851, 10.998, 7.083], [4.364, 5.301, 6.298], [1.542, 7.363, 1.447]], "Sb": [[2.645, 9.368, 5.504], [8.693, 0.085, 9.577], [0.309, 5.182, 0.879], [5.327, 11.69, 8.654], [4.104, 0.396, 12.321], [9.583, 9.852, 0.44], [10.173, 3.059, 0.378], [4.975, 1.614, 6.397], [2.151, 13.096, 5.865]]}}, "notes_on_the_results": {"why_null": "Values of youngs_modulus_gpa, bulk_modulus_gpa and shear_modulus_gpa that aren't known to be sound are left out."}, "run_times": ["melt and quench on a learned NEP in LAMMPS, and an anneal on PET-MAD-S 1.6, of which only 4 hot melts are used here, 6 runs (100 atoms): 1,574 to 1,807 s each on 4 vCPUs (AMD EPYC).", "r²SCAN+rVV10 dynamics in the DFT code, for one of a quench's four stages, 16 runs (100 atoms): 273 to 423 s each on one H100.", "r²SCAN+rVV10 relaxation, 4 runs (100 atoms): 67 to 193 s each on 8 vCPUs (AMD EPYC, Intel Xeon).", "r²SCAN optical spectrum and HSE06 levels in the DFT code, 4 runs (100 atoms): 75 to 227 s each on 16 vCPUs (AMD EPYC, Intel Xeon).", "r²SCAN+rVV10 elastic constants in the DFT code, with the ions' moves proposed by the learned potential PET-MAD-S 1.6, 4 runs (100 atoms): 199 to 460 s each on 16 vCPUs (AMD EPYC, Intel Xeon).", "r²SCAN response to a field in the DFT code, 4 runs (100 atoms): 16 to 20 s each on one H100.", "r²SCAN+rVV10 force constants in the DFT code, along moves proposed by the learned potential PET-MAD-S 1.6, 4 runs (100 atoms): 138 to 312 s each on 16 vCPUs (AMD EPYC, Intel Xeon)."]}